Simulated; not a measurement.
{"formula": "CrMnGaC", "space_group": "P6_3mc", "property": "magnetocrystalline anisotropy and orbital moments", "method": {"name": "r²SCAN with spin–orbit coupling, in the projected form, by second variation, summed by tetrahedra", "program": "dft", "known_error": "On 20 ferromagnetic metals in our tests, given their measured structures and orders, it had the measured easy direction for 16 and the anisotropy constant within a factor of two for 10, but another order can reverse its sign. r²SCAN has no unique form for spins that can tilt. On 60 random magnets with small cells, in the DFT code but with smearing, older PAW data and coarser k-meshes, the spin–orbit part in its multicollinear form, which we trust less, differed from the projected form's by a median of 21%, and had the other sign for 6. In the projected form, second variation came within 10% of self-consistent runs for 56 of the 58 of those that had both."}, "notes": ["In the calculated order, spins are opposed in all of the Cr–Mn pairs at 2.68 Å and in none of the Cr–Cr pairs at 2.94 Å. The real crystal's pattern can be another.", "The anisotropy is for 0 K, and includes the dipolar energy. We haven't tested the orbital moments against measurements.", "The remaining notes are on the crystal's structure and ground state.", "r²SCAN puts the magnetic metals Cr, Fe and Co too low in energy beside many of their compounds, so one that has been made can seem unstable, most of all where that element is among its competing phases.", "r²SCAN can give a metal moments that are too large, or that the real one lacks, and can choose the wrong order."], "values": {"anisotropy_constant_MJ_per_m3": -0.19, "anisotropy_energy_meV_per_magnetic_atom": -0.027, "easy_plane_at_right_angles_to": "c", "direction_is_clear_of_the_k_point_error": true, "orbital_moments_μB": {"spins along c": {"Cr": -0.017, "Mn": 0.011}, "spins along a": {"Cr": -0.009, "Mn": 0.011}}}, "structure": {"cell": {"a": 2.943, "c": 12.312}, "sites": [["Cr", "2b", "1/3", "2/3", 0], ["Mn", "2b", "1/3", "2/3", 0.3312], ["Ga", "2b", "1/3", "2/3", 0.6639], ["C", "2a", 0, 0, 0.4215]], "relaxed_in": "r²SCAN", "starting_structure": "a calculated one from the Open Quantum Materials Database"}, "ground_state": {"method": "r²SCAN", "program": "dft", "energy_above_hull_meV_per_atom": 14, "magnetic_order": "antiferromagnetic"}, "notes_on_the_results": {"notes": ["Spin–orbit coupling is added to the collinear state by second variation. In r²SCAN the spin moments within atomic spheres are Cr ±1.02, Mn ±2.76, Ga ±0.07, C ±0.07 μB. The magnetic atoms are taken to be those of Cr and Mn.", "The spins lie in the plane at right angles to c. Along c they cost 0.0271 meV per magnetic atom more, so K = −0.188 MJ/m³, to within about 0.054 from the k-points and how they are summed.", "In meV per magnetic atom, the energy along a less that along c is made of +0.055 from spin–orbit coupling in second variation with smearing, +0.001 from removing the smearing and −0.083 from the dipolar fields between the atoms (without a sample's shape). Half the change in each element's spin–orbit energy is Cr +0.014, Mn +0.041, Ga +0.000, C +0.000. That splits what two elements cause together equally between them, and would add up to the first part if second order were exact.", "Orbital moments are means over a site's atoms, projected on orthogonalised (Löwdin) atomic orbitals, in second variation, and positive where parallel to the atom's spin.", "The dipolar part is summed over the spin density of the run without spin–orbit coupling. It leaves out each atom's field on itself, taking an atom to be all the points that lie nearest to it. With touching spheres as the atoms, it would be −0.080 meV per magnetic atom, in place of −0.083.", "In its projected form, r²SCAN sees the spin density only along the direction that is being tested, so a tilt of the spins away from that direction has no exchange field.", "The finest k-mesh has 4,056 points. The directions' energies are summed on it by tetrahedra, which have no smearing but converge more slowly with the k-mesh. The density, the spin and orbital moments and the elements' shares have a Gaussian smearing of 0.1 eV. The PAW data and the cutoff, of 528 eV, are the defaults of the DFT code."]}, "run_times": {"this_property": ["r²SCAN single point (8 atoms, 507 k-points, spin-polarised): 14 s on 4 vCPUs (Intel Xeon).", "NumPy and SciPy, dipolar sum over the spin density: 2 s on 4 vCPUs (Intel Xeon).", "r²SCAN single point with force-theorem magnetic anisotropy, continued from the converged state (8 atoms, 507 k-points, 4,056-point k-mesh for the non-self-consistent bands, spin-polarised): 2.7 min on 4 vCPUs (Intel Xeon).", "Together these used 12 vCPU-minutes."]}}